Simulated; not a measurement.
{"step": "SiHF2* → SiHF* + F*", "face": "NiSi(010)", "about": "Part of a network of reactions for the thermal atomic layer deposition of NiSi on itself. The slab was cut from the crystal at rev-vdW-DF2's lattice (a = 5.156, b = 3.364, c = 5.600 Å), and is 6.7 Å thick, with its lowest 40% of atoms held and Ni and Si outermost. In rev-vdW-DF2 its surface energy is 16% above that of the lowest face that was tried, (111), at chemical potentials midway between those of the film's equilibria with its two neighbouring solids. In rev-vdW-DF2's tests of this slab with Cl, CO and an adatom, a finer k-mesh than the energies' moved an energy of adsorption by up to 0.01 eV (0.9%), a wider cell (where the site was the same) by 0.05 eV (3.9%), and more held layers by 0.03 eV (2.3%), where the percentages are of those energies' mean size. Large adsorbates in the wide cell also shift the top atoms sideways, by up to 0.5 Å, which those tests don't cover. ", "method": "Plane-wave PAW DFT in our DFT code. rev-vdW-DF2 made the structures and vibrations, from starts that learned potentials proposed, and r²SCAN+rVV10, optB88-vdW and RPBE are single points on those structures. optB88-vdW is close kin to rev-vdW-DF2, so their agreement shows little, and RPBE has no dispersion, so it binds large fragments too weakly. A star marks what is adsorbed. Each fragment is alone in its cell on a clean face, where a film that grows is crowded and rough. Energies are electronic, with no zero-point energy unless they say so. The slab is Ni40Si40, with its lowest 32 atoms held, in a cell of 1.16 nm² by 22.5 Å, with a dipole correction. Its k-mesh is 2×2 shifted for structures and 3×3 shifted for energies, which are extrapolated from a Gaussian smearing of 0.2 eV. Each energy had a search for lower electronic states. rev-vdW-DF2's also tested for a magnet, and the other methods have spin only where it found one. Wavenumbers are with the slab held still, so by the reduced mass the stretch of a bond to one of its atoms is too low, by up to about half where that atom is much the lighter. Reactants and products are each at their lowest found, and apart, from runs that aren't among those timed here. Atoms count as bonded within 1.22 times the sum of their covalent radii plus 0.1 Å, and hollows of different stacking aren't told apart.", "search": "The learned potential PET-MAD began 18 scans and 40 guesses with the bonds half made, and refined the lowest, which it also tried at 24 other places. Another learned potential climbed from 32 copies of the lowest tops. DFT tried 2 of the lowest paths, and a lower one may exist. Moves between sites and conformers are taken to be faster than the step. One calculator jumped between all these structures, which is the likely cause of any warning on its trajectory's energy.", "known_errors": ["Against 15 barriers of small molecules on Ru, Rh, Ir and NiAl, derived from measurements (three are those of functionals that match molecular beams, one of them RPBE), the mean absolute error was 0.41 eV (46% of the mean size) in rev-vdW-DF2, 0.50 (55%) in r²SCAN+rVV10, 0.35 (39%) in optB88-vdW and 0.16 (18%) in RPBE. On average rev-vdW-DF2 put the 7 from the gas 0.56 eV (77%) too low, the 5 splittings on the surface 0.29 eV (31%) too low and the 3 recombinations 0.28 eV (22%) too high. In rev-vdW-DF2, 29 differences between them of over 0.2 eV (0.87 on average) were 58% off, and 86% had the right sign. So rev-vdW-DF2 missed our pass mark (0.2 eV and 25%, with differences under 50% off and 85% right in sign). RPBE met it. Trends between faces are barely tested. No measured case had a halogen, a precursor or a large ligand, or was on Mo or a silicide.", "A random 162 steps were searched again on PET-MAD alone, about three times as hard and from another seed. In rev-vdW-DF2 its top was over 0.1 eV lower (about 14% of a typical barrier) in 24, and that much higher in 11. Only 10 of the lower ones were converged saddles that lead to the products, and those were at most 0.5 eV lower.", "As a test of the program alone, VASP made r²SCAN+rVV10 single points on the same structures for 1099 steps of smaller fragments without spin. Its barriers differed from our DFT code's by a mean 0.004 eV (0.6% of their mean size), and by at most 0.03."], "outcome": "The top is a saddle that was converged on DFT's forces, with a negative curvature along its mode. DFT relaxations from its two sides gave the structures before and after it. Those could stop at 0.05 eV/Å, so either may be a shelf and no true minimum.", "top_above_the_reactants_eV": {"rev-vdW-DF2": 0.17, "r²SCAN+rVV10": 0.12, "optB88-vdW": 0.24, "RPBE": 0.29, "range": "0.17 eV, 83% of their mean size (0.12 eV without RPBE)"}, "reaction_energy_eV": {"rev-vdW-DF2": -0.5, "r²SCAN+rVV10": -0.69, "optB88-vdW": -0.47, "RPBE": -0.46, "range": "0.23 eV, 43% of their mean size (0.22 eV without RPBE)", "signs": "agree"}, "rates": {"about": "By transition-state theory, at kT/h over the highest in free energy of the top and the two sides, with no tunnelling, diffusion or count of equivalent paths. Where two fragments meet, a constant is per site, and is to be multiplied by both coverages. The adsorbate's atoms vibrate harmonically on a rigid slab, with imaginary modes and those under 50 cm⁻¹ raised to that, which understates the entropy of what is loosely bound.", "°C": [200, 300, 400], "forward": {"rev-vdW-DF2_zero_point_change_to_the_top_eV": -0.04, "rev-vdW-DF2_prefactor_over_the_top_at_300_°C_per_s": "1.7e+12", "log10_rate_constant_per_s": {"rev-vdW-DF2": [10.8, 11.1, 11.3], "r²SCAN+rVV10": [11.3, 11.5, 11.7], "optB88-vdW": [10.0, 10.5, 10.7], "RPBE": [9.6, 10.1, 10.4], "range": [1.7, 1.4, 1.3], "range_without_RPBE": [1.3, 1.0, 1.0]}}, "backward": {"rev-vdW-DF2_zero_point_change_to_the_top_eV": -0.03, "rev-vdW-DF2_prefactor_over_the_top_at_300_°C_per_s": "3.0e+12", "log10_rate_constant_per_s": {"rev-vdW-DF2": [5.6, 6.8, 7.7], "r²SCAN+rVV10": [4.1, 5.6, 6.6], "optB88-vdW": [5.1, 6.4, 7.3], "RPBE": [4.7, 6.1, 7.0], "range": [1.5, 1.2, 1.1], "range_without_RPBE": [1.5, 1.2, 1.1]}}}, "in_rev-vdW-DF2": {"apart": {"SiHF2*": "Si to 1 Ni and 1 Si; H to 1 Ni", "F*": "F to 1 Si", "SiHF*": "Si to 1 Ni and 2 Si; H to 1 Ni"}, "along_the_path": {"before": {"eV_against_the_top_on_the_structures_mesh": -0.18, "parting_Si2–F4_Å": 1.62, "bonded": "Si to 1 Ni and 1 Si; H to 1 Ni"}, "top": {"eV_against_the_top_on_the_structures_mesh": 0.0, "parting_Si2–F4_Å": 2.01, "bonded": "Si to 1 Ni and 2 Si; H to 1 Ni; F to 1 Si"}, "after": {"eV_against_the_top_on_the_structures_mesh": -0.65, "parting_Si2–F4_Å": 3.47, "bonded": "Si to 2 Ni and 2 Si; H to 1 Ni; F to 1 Si"}}, "at_the_top": {"bonds_to_the_slab_Å": {"Si2–Ni(s)": [2.26], "Si2–Si(s)": [2.34, 2.75], "H3–Ni(s)": [1.55], "F4–Si(s)": [1.79]}, "own_bonds_Å": {"F1–Si2": 1.61, "Si2–H3": 1.75, "Si2–F4": 2.01}, "bader_charge_e": -0.6, "bader_charges_e": {"F1": -0.85, "Si2": 1.49, "H3": -0.34, "F4": -0.9}, "work_function_eV": {"clean": 5.01, "with_it": 5.17}, "d_band_centre_of_the_bonded_atoms_when_clean_eV": -1.77, "largest_move_of_a_slab_atom_Å": 0.17, "wavenumbers_cm-1": "108i 97 127 183 194 235 351 444 508 845 927 1689", "structure_Å": "F1 0.00 0.00 3.04; Si2 0.12 -0.25 1.46; H3 1.77 -0.80 1.63; F4 -0.35 -2.20 1.55; Si(s) 0.40 -2.54 -0.04; Si(s) -1.71 0.23 0.07; Ni(s) 1.84 -0.74 0.08"}}, "run_times": ["a search for a fragment's poses with the learned potential PET-MAD (84 atoms): 396 s on 16 vCPUs (AMD EPYC).", "a search for a step's saddles with the learned potential PET-MAD (84 atoms): 1,469 s on 16 vCPUs (AMD EPYC).", "rev-vdW-DF2 search for a saddle and its ends in our DFT code, with the learned potential PET-MAD choosing the steps (84 atoms): 740 s on 16 vCPUs (Intel Xeon).", "rev-vdW-DF2 relaxation of a slab in our DFT code (80 atoms): 40 s on 16 vCPUs (Intel Xeon).", "rev-vdW-DF2 single point on a slab in our DFT code, with a search for lower electronic states, 3 runs (80 to 84 atoms): 25 to 354 s each on 16 vCPUs (AMD EPYC, Intel Xeon).", "r²SCAN+rVV10 single point on a slab in our DFT code, with a search for lower electronic states, 2 runs (80 to 84 atoms): 109 to 243 s each on 16 vCPUs (AMD EPYC, Intel Xeon).", "optB88-vdW single point on a slab in our DFT code, with a search for lower electronic states, 2 runs (80 to 84 atoms): 48 to 74 s each on 16 vCPUs (Intel Xeon).", "RPBE single point on a slab in our DFT code, with a search for lower electronic states, 2 runs (80 to 84 atoms): 28 to 48 s each on 16 vCPUs (AMD EPYC).", "searches for saddles and their ends with a learned potential, and not DFT (84 atoms): 22 s on one shared H100.", "rev-vdW-DF2 force constants of an adsorbate by finite differences in our DFT code (84 atoms): 372 s on 16 vCPUs (AMD EPYC)."]}